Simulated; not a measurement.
{"material": "amorphous SiO₂/largely crystalline HfO₂ with an oxide layer of 50% Ge and 50% Mo", "family": "dipole layers between amorphous silica and largely crystalline hafnia", "design": {"dopant": "Mo", "codopant": "Ge", "share": 50}, "added_cations_1e14_per_cm2": {"Ge": 3.63, "Mo": 3.63}, "method": "Learned potentials made this structure. NEP89 quenched the two films, and PET-MAD relaxed them, and then, with every mass set to 25 u, melted the middle of the stack at 5000 K, held it at 3200 K for 4.5 ps, cooled it to 1400 K in 9 ps and then to 100 K, and relaxed it. r²SCAN at 500 eV (PAW, Γ point, dipole correction) then relaxed it for up to 12 steps, towards 0.12 eV/Å. Atoms tagged 0 stayed where the potentials put them, and those tagged 2 moved as one body. The undoped stacks' and crystalline oxides' values were calculated beforehand in the DFT code, with the same PAW files. A threshold shift is the vacuum step of a blank, which is the same stack with a layer of HfO₂, less this stack's.", "check_against_measurements": "This method missed its check: for six elements, differences between mean shifts were 0.32 V off, where 0.25 was allowed and predicting no change gives 0.44. That supports a large change's direction, and not its size. The other quantities are unchecked. No measured shift was compared for Ge. No measured shift was compared for Mo.", "limits": "There is no silicon channel, gate metal or fixed charge, and the layer was put at the interface by hand. The potentials have no explicit long-range electrostatics. PET-MAD's energies favour large dipoles more than r²SCAN's do, so it probably exaggerates differences between layers. The slab's free faces can set its gap. The melt's height is fixed by an assumed volume for each oxide, which the added thickness mostly repeats.", "note": "This is one small glass. Its step scatters from glass to glass by 0.6 to 1.2 V, depending on the layer, so only the mean of many is a prediction. A state's shares are as the DFT code divides it among the atoms, and another division would give other shares.", "zero_of_the_shifts": "The blank only adds HfO₂ to HfO₂, which should shift nothing, yet its vacuum step lies 0.26 ± 0.05 V from that of the stack with no layer, for an unknown cause. So the zero of these shifts is unsure by about that much, and those from the blank were mostly more negative than the measured ones.", "threshold_shift_of_all_cells_V": {"mean": -0.362, "standard_error": 0.067, "cells": 127, "mean_from_the_stack_with_no_layer": -0.097}, "r2SCAN": {"vacuum_step_hafnia_less_silica_eV": -0.382, "slab_gap_eV": 2.129, "highest_filled_state_shares": {"O": 0.95, "Si": 0.0, "Hf": 0.05, "Ge": 0.0, "Mo": 0.0}, "lowest_empty_state_shares": {"O": 0.38, "Si": 0.0, "Hf": 0.02, "Ge": 0.02, "Mo": 0.58}, "threshold_shift_V": -1.278, "largest_force_left_eV_per_angstrom": 0.068, "dopants": {"Ge": {"effective_coordination_number": 3.97, "oxygen_bond_angstrom": 1.742, "share_of_its_oxygens_on_Si": 0.53, "share_of_its_oxygens_on_Hf": 0.07}, "Mo": {"effective_coordination_number": 3.99, "oxygen_bond_angstrom": 1.783, "share_of_its_oxygens_on_Si": 0.11, "share_of_its_oxygens_on_Hf": 0.39}}, "Si_O_Si_bridges": 43, "oxygens_on_one_Si": 10, "O_O_bonds": 0}, "structure_from_the_learned_potentials": {"cell_angstrom": [10.5, 10.5, 30.0], "elements": "O O O O O O Si O O O O Si O Si O O O O O O Si Si O O O Si O O Si Si O O Si O O O Si Si O O O Si O Si O Si O O O O O Si Si Si O O Si Si O Si O Si O Si O O O Si O O O Si O Hf Hf O O Hf O Hf Hf O O Hf O O Hf O O O O O Hf Hf Hf O O O O O O Hf O Hf O O O Hf O Hf O Hf Hf Hf O O Hf O O O O O O Hf O O O O O O O O Hf O O O Hf Hf O O Hf Hf O O O Ge O Ge O O O O O O O O O O Ge O Mo O Mo O Mo O O Mo O Ge O O", "tags": "0111001010010010101010111001010000101100101101000110011100100100110111011222112211222222211111112221222212221112211111212111122211211221212221111111111111111111111111111111", "positions_angstrom": [[5.513, 0.102, 5.526], [9.816, 0.74, 9.95], [1.619, 4.77, 13.609], [6.488, 6.918, 10.11], [1.048, 9.253, 6.289], [4.401, 6.578, 8.414], [4.338, 3.453, 9.598], [0.268, 1.223, 5.484], [8.624, 9.012, 9.938], [9.171, 1.807, 7.471], [7.974, 6.078, 5.356], [3.203, 1.126, 11.006], [6.774, 4.021, 6.335], [9.333, 6.546, 8.098], [6.529, 1.638, 12.104], [2.059, 8.61, 8.603], [8.591, 10.354, 12.213], [5.366, 3.629, 8.416], [9.264, 6.447, 9.727], [2.837, 3.448, 8.976], [5.266, 7.605, 9.309], [8.251, 4.642, 6.135], [4.711, 4.616, 10.682], [8.222, 2.408, 14.194], [6.382, 4.236, 12.835], [6.03, 10.327, 8.54], [4.247, 4.987, 6.372], [6.185, 0.055, 10.138], [10.263, 1.562, 8.623], [2.74, 8.769, 10.037], [8.074, 7.434, 7.543], [4.642, 2.486, 6.117], [9.298, 1.867, 5.851], [9.106, 3.44, 5.413], [1.938, 8.2, 13.483], [2.879, 0.58, 6.025], [5.73, 0.296, 11.705], [3.168, 4.41, 13.844], [4.71, 0.629, 7.999], [7.489, 8.835, 5.43], [3.489, 9.591, 15.28], [4.408, 0.924, 6.409], [1.325, 4.677, 10.92], [1.051, 7.954, 12.169], [7.22, 0.104, 7.486], [4.882, 4.522, 12.275], [5.75, 8.758, 8.303], [9.016, 5.047, 7.524], [2.831, 7.26, 6.469], [2.531, 10.34, 10.306], [0.212, 9.231, 11.641], [1.318, 0.357, 6.405], [1.547, 7.996, 7.195], [1.575, 3.332, 10.043], [3.444, 3.912, 15.34], [1.944, 2.15, 11.126], [7.268, 7.373, 6.11], [4.265, 6.544, 6.792], [8.075, 7.689, 12.28], [5.257, 3.793, 6.804], [1.049, 0.831, 7.942], [7.737, 9.157, 12.922], [5.643, 7.14, 6.15], [7.098, 10.354, 5.874], [4.384, 1.997, 10.282], [4.288, 8.394, 10.305], [0.276, 7.023, 7.478], [9.486, 10.001, 10.903], [4.124, 5.636, 13.226], [0.251, 2.996, 9.204], [8.124, 0.929, 5.212], [0.633, 5.068, 12.326], [2.157, 10.125, 21.086], [0.402, 1.993, 24.357], [0.403, 7.248, 24.355], [5.655, 3.146, 24.778], [0.298, 10.158, 19.206], [5.762, 3.642, 19.295], [9.156, 8.397, 24.78], [9.154, 9.833, 23.251], [0.346, 1.028, 20.662], [9.151, 2.168, 20.993], [2.148, 8.395, 24.781], [7.402, 7.249, 24.36], [7.402, 0.744, 22.77], [3.902, 0.743, 22.768], [2.153, 4.582, 23.258], [5.653, 8.397, 24.787], [9.153, 5.955, 24.728], [0.263, 4.915, 19.214], [5.644, 10.14, 21.074], [2.194, 7.4, 20.862], [5.788, 8.983, 19.387], [1.968, 8.925, 19.459], [7.404, 1.054, 20.651], [7.359, 7.701, 19.138], [7.406, 3.47, 22.964], [3.903, 5.995, 22.773], [0.406, 5.986, 22.775], [3.819, 2.723, 19.213], [0.404, 3.46, 22.966], [3.902, 7.246, 24.359], [5.65, 0.706, 24.725], [2.152, 9.831, 23.25], [3.65, 7.673, 18.731], [0.403, 8.71, 22.957], [2.156, 5.953, 24.73], [5.654, 4.586, 23.254], [3.935, 10.314, 19.085], [3.881, 1.177, 20.656], [9.117, 10.105, 21.124], [5.652, 9.834, 23.256], [9.156, 4.584, 23.257], [7.351, 6.273, 20.641], [2.459, 4.763, 17.638], [9.128, 7.372, 20.907], [1.95, 3.598, 19.382], [5.542, 7.49, 20.802], [2.151, 3.142, 24.786], [5.662, 2.167, 20.819], [3.903, 3.469, 22.969], [7.422, 10.18, 19.17], [2.226, 4.856, 20.986], [3.936, 6.303, 20.7], [5.568, 2.095, 14.752], [9.152, 0.703, 24.724], [3.904, 8.717, 22.971], [0.402, 0.736, 22.772], [5.647, 4.887, 21.119], [0.316, 2.427, 19.071], [7.402, 5.996, 22.776], [4.449, 5.364, 18.988], [9.118, 8.831, 19.47], [9.153, 3.145, 24.783], [5.651, 5.955, 24.728], [5.387, 9.431, 17.246], [7.403, 2.0, 24.353], [0.384, 6.285, 20.649], [7.402, 8.717, 22.969], [2.151, 0.701, 24.722], [3.902, 1.996, 24.354], [9.12, 3.624, 19.553], [0.384, 7.687, 19.13], [5.678, 3.537, 17.25], [2.048, 7.656, 10.965], [8.084, 7.455, 10.537], [8.113, 9.116, 14.505], [4.712, 2.914, 16.031], [2.072, 2.138, 20.896], [9.037, 8.675, 17.268], [0.518, 9.385, 15.34], [4.799, 6.092, 16.416], [3.789, 1.5, 16.687], [2.298, 7.176, 16.231], [9.058, 0.728, 16.32], [9.124, 4.865, 21.168], [3.842, 3.326, 12.794], [7.486, 2.433, 19.109], [6.645, 2.625, 13.504], [4.154, 0.422, 12.123], [9.86, 3.242, 14.374], [0.171, 6.611, 12.372], [9.295, 9.635, 15.862], [0.595, 2.096, 14.556], [3.832, 10.235, 16.994], [6.203, 9.535, 12.629], [7.482, 4.924, 19.182], [3.485, 6.214, 17.448], [2.224, 9.593, 17.44], [2.072, 8.526, 15.167], [9.871, 4.128, 12.691], [9.843, 4.265, 15.721]]}, "structure_after_r2SCAN": {"cell_angstrom": [10.5, 10.5, 30.0], "elements": "O O O O O O Si O O O O Si O Si O O O O O O Si Si O O O Si O O Si Si O O Si O O O Si Si O O O Si O Si O Si O O O O O Si Si Si O O Si Si O Si O Si O Si O O O Si O O O Si O Hf Hf O O Hf O Hf Hf O O Hf O O Hf O O O O O Hf Hf Hf O O O O O O Hf O Hf O O O Hf O Hf O Hf Hf Hf O O Hf O O O O O O Hf O O O O O O O O Hf O O O Hf Hf O O Hf Hf O O O Ge O Ge O O O O O O O O O O Ge O Mo O Mo O Mo O O Mo O Ge O O", "tags": "0111001010010010101010111001010000101100101101000110011100100100110111011222112211222222211111112221222212221112211111212111122211211221212221111111111111111111111111111111", "positions_angstrom": [[5.513, 0.102, 5.526], [9.752, 0.773, 9.941], [1.507, 4.835, 13.509], [6.465, 6.928, 10.122], [1.048, 9.253, 6.289], [4.401, 6.578, 8.414], [4.333, 3.472, 9.601], [0.268, 1.223, 5.484], [8.54, 9.044, 9.935], [9.171, 1.807, 7.471], [7.974, 6.078, 5.356], [3.162, 1.166, 10.996], [6.774, 4.021, 6.335], [9.333, 6.546, 8.098], [6.378, 1.638, 12.283], [2.059, 8.61, 8.603], [8.502, 10.374, 12.221], [5.366, 3.629, 8.416], [9.24, 6.477, 9.726], [2.837, 3.448, 8.976], [5.248, 7.617, 9.314], [8.251, 4.642, 6.135], [4.66, 4.646, 10.681], [8.099, 2.543, 14.168], [6.276, 4.296, 12.852], [6.03, 10.327, 8.54], [4.247, 4.987, 6.372], [6.162, 0.127, 10.139], [10.263, 1.562, 8.623], [2.723, 8.825, 10.044], [8.074, 7.434, 7.543], [4.642, 2.486, 6.117], [9.298, 1.867, 5.851], [9.106, 3.44, 5.413], [1.645, 8.298, 13.616], [2.879, 0.58, 6.025], [5.654, 0.318, 11.711], [3.05, 4.539, 13.823], [4.71, 0.629, 7.999], [7.489, 8.835, 5.43], [3.061, 9.796, 15.496], [4.408, 0.924, 6.409], [1.303, 4.742, 10.831], [0.958, 8.04, 12.19], [7.22, 0.104, 7.486], [4.79, 4.587, 12.282], [5.75, 8.758, 8.303], [9.016, 5.047, 7.524], [2.831, 7.26, 6.469], [2.51, 10.407, 10.234], [0.143, 9.293, 11.589], [1.318, 0.357, 6.405], [1.547, 7.996, 7.195], [1.561, 3.363, 10.018], [3.253, 4.167, 15.357], [1.913, 2.2, 11.123], [7.268, 7.373, 6.11], [4.265, 6.544, 6.792], [8.046, 7.717, 12.296], [5.257, 3.793, 6.804], [1.049, 0.831, 7.942], [7.633, 9.176, 12.928], [5.643, 7.14, 6.15], [7.098, 10.354, 5.874], [4.374, 2.034, 10.318], [4.272, 8.435, 10.282], [0.276, 7.023, 7.478], [9.39, 10.046, 10.9], [4.006, 5.736, 13.159], [0.248, 3.005, 9.176], [8.124, 0.929, 5.212], [0.552, 5.13, 12.212], [1.639, 10.643, 21.277], [-0.142, 2.538, 24.58], [-0.141, 7.793, 24.578], [5.111, 3.691, 25.002], [-0.227, 10.659, 19.418], [5.213, 4.114, 19.534], [8.612, 8.943, 25.003], [8.61, 10.378, 23.474], [-0.181, 1.536, 20.88], [8.628, 2.692, 21.23], [1.604, 8.94, 25.004], [6.858, 7.794, 24.583], [6.858, 1.289, 22.994], [3.358, 1.289, 22.992], [1.609, 5.127, 23.481], [5.109, 8.942, 25.011], [8.609, 6.5, 24.952], [-0.247, 5.419, 19.436], [5.112, 10.662, 21.286], [1.653, 7.929, 21.094], [5.292, 9.496, 19.598], [1.433, 9.414, 19.651], [6.878, 1.564, 20.882], [6.854, 8.201, 19.346], [6.862, 4.015, 23.187], [3.359, 6.54, 22.996], [-0.138, 6.532, 22.999], [3.284, 3.13, 19.398], [-0.14, 4.006, 23.189], [3.358, 7.791, 24.583], [5.106, 1.251, 24.948], [1.608, 10.376, 23.473], [2.986, 8.039, 18.876], [-0.141, 9.256, 23.18], [1.612, 6.498, 24.953], [5.11, 5.131, 23.477], [3.429, 10.727, 19.272], [3.344, 1.643, 20.863], [8.584, 10.63, 21.336], [5.108, 10.379, 23.479], [8.612, 5.129, 23.48], [6.81, 6.785, 20.856], [1.941, 5.051, 17.725], [8.594, 7.899, 21.13], [1.432, 4.081, 19.606], [4.975, 7.99, 20.953], [1.607, 3.688, 25.01], [5.116, 2.674, 21.047], [3.359, 4.014, 23.192], [6.908, 10.692, 19.38], [1.686, 5.369, 21.208], [3.369, 6.794, 20.912], [5.484, 2.386, 15.007], [8.608, 1.248, 24.947], [3.36, 9.262, 23.194], [-0.142, 1.282, 22.995], [5.1, 5.409, 21.331], [-0.211, 2.928, 19.299], [6.858, 6.541, 22.999], [3.809, 5.756, 19.218], [8.595, 9.334, 19.686], [8.609, 3.69, 25.006], [5.107, 6.5, 24.951], [4.892, 9.778, 17.49], [6.859, 2.545, 24.576], [-0.152, 6.799, 20.874], [6.858, 9.262, 23.192], [1.607, 1.246, 24.945], [3.358, 2.541, 24.577], [8.59, 4.133, 19.792], [-0.153, 8.18, 19.347], [5.232, 3.937, 17.476], [2.079, 7.79, 11.085], [8.058, 7.477, 10.552], [7.871, 9.2, 14.534], [4.464, 3.205, 16.185], [1.546, 2.65, 21.122], [8.612, 9.079, 17.433], [0.137, 9.663, 15.383], [4.222, 6.492, 16.608], [3.461, 1.818, 16.758], [1.672, 7.49, 16.431], [8.658, 1.007, 16.239], [8.586, 5.402, 21.38], [3.768, 3.398, 12.855], [6.961, 2.934, 19.357], [6.466, 2.72, 13.62], [4.067, 0.422, 12.113], [9.772, 3.304, 14.232], [0.098, 6.671, 12.252], [8.918, 9.882, 15.943], [0.455, 2.104, 14.391], [3.344, 10.58, 17.183], [6.108, 9.497, 12.546], [6.927, 5.423, 19.411], [2.891, 6.557, 17.625], [1.686, 10.111, 17.624], [1.657, 8.766, 15.275], [9.792, 4.171, 12.528], [9.884, 4.358, 15.542]]}, "run_times": ["melt and quench of 2 cells with the learned potential PET-MAD, 64 runs (172 atoms): 2,213 to 8,244 s each on 4 vCPUs (AMD EPYC, Intel Xeon).", "r²SCAN relaxation, 128 runs (172 atoms): 115 to 1,035 s each on 16 vCPUs (AMD EPYC, Intel Xeon).", "HSE06 single point, 4 runs (172 atoms): 483 to 725 s each on 16 vCPUs (AMD EPYC, Intel Xeon)."]}